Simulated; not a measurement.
{"series": "Loss of Cl from WCl2Z4 as a radical, in the gas", "what_changes": "the ligand Z, which stays", "about": "These values are gathered from the members' own records, and the series may have further members that aren't given here. A pair of members is compared in the methods that have both. The methods disagree on it if two put it in opposite orders, each by more than any stated margin, and it's otherwise too close to tell if one is within that margin. Signs are counted likewise. A percentage is null where the mean size is within the margin. Agreement between methods doesn't show that they're right.", "quantities": [{"quantity": "the reaction's enthalpy at 298 K, in kJ/mol", "methods_and_checks": ["Single points, in Gaussian bases, on PBE0-D3(BJ) structures, with shared vibrational and spin–orbit terms. CCSD(T) is in a triple-zeta basis, with MP2's correction to quadruple zeta. A member may never have been made. The check that follows covers only the members that are marked as within it. On 30 measured transition metals' bond enthalpies (nearly all to F, Cl or methyl, and none of them to Zr or Hf), ωB97M-V is off by a mean of 18 kJ/mol (4.8%), and passes the marks that were set beforehand."], "members": [{"member": "WF4Cl2 (Z = F)", "note": "It's within the check.", "ωB97M-V": 269.5, "PBE0-D3(BJ)": 289.2, "r²SCAN-D4": 324.4, "ωB97M(2)": 285.4, "CCSD(T)": 277.3}, {"member": "WCl2(NH2)4 (Z = NH2, amido)", "note": "It's within the check.", "ωB97M-V": 221.6, "PBE0-D3(BJ)": 241.1, "r²SCAN-D4": 264.0, "ωB97M(2)": 245.1, "CCSD(T)": 240.4}, {"member": "WCl2(NMe2)4 (Z = NMe2, dimethylamido)", "note": "It's within the check. Without the double hybrid the functionals' values of the reaction energy still span 45 kJ/mol, and no CCSD(T) decides between them.", "ωB97M-V": 280.1, "PBE0-D3(BJ)": 290.8, "r²SCAN-D4": 325.3, "ωB97M(2)": 313.5}, {"member": "WCl2(OH)4 (Z = OH, hydroxo)", "note": "It's within the check.", "ωB97M-V": 245.1, "PBE0-D3(BJ)": 262.4, "r²SCAN-D4": 290.5, "ωB97M(2)": 261.4, "CCSD(T)": 254.1}, {"member": "WCl2(OiPr)4 (Z = OiPr, isopropoxo)", "note": "It's within the check. ", "ωB97M-V": 313.4, "PBE0-D3(BJ)": 328.6, "r²SCAN-D4": 355.3, "ωB97M(2)": 334.7}], "agreement": {"margin": 4.0, "all methods": {"on_each_member's_sign": {"agree": 5, "disagree": 0}, "on_each_pair's_order": {"agree": 9, "disagree": 0, "too_close_to_tell": 1}}, "PBE0-D3(BJ) against ωB97M-V": {"on_each_member's_sign": {"agree": 5, "disagree": 0}, "on_each_pair's_order": {"agree": 9, "disagree": 0, "too_close_to_tell": 1}, "mean_difference": 16.5, "mean_absolute_difference_as_percent_of_the_mean_size": 6.2, "mean_absolute_difference_in_changes_between_members_as_percent_of_their_mean_size": 10.2}, "r²SCAN-D4 against ωB97M-V": {"on_each_member's_sign": {"agree": 5, "disagree": 0}, "on_each_pair's_order": {"agree": 9, "disagree": 0, "too_close_to_tell": 1}, "mean_difference": 46.0, "mean_absolute_difference_as_percent_of_the_mean_size": 17.3, "mean_absolute_difference_in_changes_between_members_as_percent_of_their_mean_size": 13.3}, "ωB97M(2) against ωB97M-V": {"on_each_member's_sign": {"agree": 5, "disagree": 0}, "on_each_pair's_order": {"agree": 10, "disagree": 0}, "mean_difference": 22.1, "mean_absolute_difference_as_percent_of_the_mean_size": 8.3, "mean_absolute_difference_in_changes_between_members_as_percent_of_their_mean_size": 19.3}, "CCSD(T) against ωB97M-V": {"on_each_member's_sign": {"agree": 3, "disagree": 0}, "on_each_pair's_order": {"agree": 3, "disagree": 0}, "mean_difference": 11.9, "mean_absolute_difference_as_percent_of_the_mean_size": 4.8, "mean_absolute_difference_in_changes_between_members_as_percent_of_their_mean_size": 23.0}}}, {"quantity": "the length of the bond that breaks, in Å", "methods_and_checks": ["Relaxed in PBE0-D3(BJ), in the DFT code. On 33 measured gas-phase bond lengths, PBE0-D3(BJ) is off by a mean of 0.009 Å (0.5%), and passes the marks that were set beforehand."], "members": [{"member": "WF4Cl2 (Z = F)", "PBE0-D3(BJ)": 2.269}, {"member": "WCl2(NH2)4 (Z = NH2, amido)", "PBE0-D3(BJ)": 2.405}, {"member": "WCl2(NMe2)4 (Z = NMe2, dimethylamido)", "PBE0-D3(BJ)": 2.425}, {"member": "WCl2(OH)4 (Z = OH, hydroxo)", "PBE0-D3(BJ)": 2.403}, {"member": "WCl2(OiPr)4 (Z = OiPr, isopropoxo)", "PBE0-D3(BJ)": 2.416}]}]}